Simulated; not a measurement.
{"formula": "Cr3P", "space_group": "Pm-3n", "property": "Bader charges", "method": {"name": "r²SCAN, with Bader's analysis of the density", "program": "our DFT code", "known_error": "In our tests on over 100 crystals, our DFT code's and VASP's mean charges of an element differed by 0.01 e in the median, and by about 0.3 e at most, in perchlorates, where our DFT code's match a calculation with all the electrons."}, "notes": ["A Bader charge is not an oxidation state: in a salt it's usually smaller, and in an alloy it also counts how the atoms share the space.", "Our own script averages the atoms' charges, and gives any maximum of the density on a bond between two like atoms of a non-metal or metalloid to those atoms.", "Electrons between the atoms, as in an electride, count as an atom's unless the density has a maximum there.", "The remaining notes are on the crystal's structure and ground state.", "r²SCAN puts the magnetic metals Cr, Fe and Co too low in energy beside many of their compounds, so one that has been made can seem unstable, most of all where that element is among its competing phases."], "caution": "The crystal's structure or ground state is in some doubt; see the notes after the results.", "structure": {"cell": {"a": 4.425}, "sites": [["Cr", "6c", 0.25, 0, 0.5], ["P", "2a", 0, 0, 0]], "relaxed_in": "r²SCAN", "starting_structure": "a calculated one from the Alexandria database"}, "values": {"mean_charges_e": {"Cr": 0.46, "P": -1.39}, "mean_basin_volumes_Å3": {"Cr": 9.6, "P": 14.6}}, "ground_state": {"method": "r²SCAN", "program": "our DFT code", "energy_above_hull_meV_per_atom": 128, "magnetic_order": "antiferromagnetic", "kind_of_order_is_decided_in_this_method": false}, "notes_on_the_results": {"notes": ["The remaining notes are on the crystal's structure and ground state.", "Another structure of this formula, one built by analogy with a form of V₃P, in space group P4_2/n, lies 84 meV per atom below the crystal.", "Another structure of this formula, one from the Materials Project in space group I-4, lies 79 meV per atom below the crystal.", "The magnetic order is undecided, since the lowest states are too close to rank with confidence. DFT often gives a metal weak moments that the real one lacks, so this one's may not be real."]}, "run_times": {"this_property": ["Our DFT code, r²SCAN single point with Bader charges (8 atoms, 11×11×11 k-mesh, spin-polarised): 58 s on 16 vCPUs (AMD EPYC)."]}}